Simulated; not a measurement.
{"formula": "RbLiMnSe2", "space_group": "I-4m2", "property": "Bader charges", "method": {"name": "r²SCAN+rVV10, with Bader's analysis of the density", "program": "our DFT code", "known_error": "In our tests on over 100 crystals, our DFT code's and VASP's mean charges of an element differed by 0.01 e in the median, and by about 0.3 e at most, in perchlorates, where our DFT code's match a calculation with all the electrons."}, "notes": ["A Bader charge is not an oxidation state: in a salt it's usually smaller, and in an alloy it also counts how the atoms share the space.", "Our own script averages the atoms' charges, and gives any maximum of the density on a bond between two like atoms of a non-metal or metalloid to those atoms.", "The remaining notes are on the crystal's structure and ground state.", "Without a U, the gap in r²SCAN+rVV10 of a compound with moments on an open d shell can be several times too narrow.", "r²SCAN+rVV10 can choose the wrong magnetic order, or give one to a crystal that really has none."], "structure": {"cell": {"a": 4.207, "c": 13.938}, "sites": [["Rb", "2a", 0, 0, 0], ["Li", "2c", 0, 0.5, 0.25], ["Mn", "2d", 0, 0.5, 0.75], ["Se", "4e", 0, 0, 0.3521]], "relaxed_in": "r²SCAN+rVV10", "starting_structure": "a calculated one, made by putting other elements into a structure from the Materials Project or the Crystallography Open Database and relaxing it with the learned potential PET-OMat"}, "values": {"mean_charges_e": {"Rb": 0.81, "Li": 0.87, "Mn": 1.01, "Se": -1.35}, "mean_basin_volumes_Å3": {"Rb": 28.1, "Li": 3.5, "Mn": 15.1, "Se": 38.4}}, "ground_state": {"method": "r²SCAN+rVV10", "program": "our DFT code", "energy_above_hull_meV_per_atom": 0, "magnetic_order": "antiferromagnetic"}, "run_times": {"this_property": ["Our DFT code, r²SCAN+rVV10 single point with Bader charges (10 atoms, 160 k-points, spin-polarised): 10 s on 16 vCPUs (AMD EPYC)."]}}